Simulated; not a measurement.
{"formula": "YCo2Ga3", "space_group": "Cmcm", "property": "Bader charges", "method": {"name": "r²SCAN, with Bader's analysis of the density", "program": "our DFT code", "known_error": "In our tests on over 100 crystals, our DFT code's and VASP's mean charges of an element differed by 0.01 e in the median, and by about 0.3 e at most, in perchlorates, where our DFT code's match a calculation with all the electrons."}, "notes": ["Sites are numbered by element in the order of the structure's list, and are given only where an element's atoms differ by 0.05 e or more.", "A Bader charge is not an oxidation state: in a salt it's usually smaller, and in an alloy it also counts how the atoms share the space.", "Our own script averages the atoms' charges, and gives any maximum of the density on a bond between two like atoms of a non-metal or metalloid to those atoms.", "Electrons between the atoms, as in an electride, count as an atom's unless the density has a maximum there.", "The remaining notes are on the crystal's structure and ground state.", "r²SCAN puts the magnetic metals Cr, Fe and Co too low in energy beside many of their compounds, so one that has been made can seem unstable, most of all where that element is among its competing phases.", "r²SCAN can give a metal moments that are too large, or that the real one lacks, and can choose the wrong order."], "values": {"mean_charges_e": {"Y": 1.64, "Co": -0.52, "Ga": -0.2}, "charges_of_unlike_sites_e": {"Ga1": -0.09, "Ga2": -0.26}, "mean_basin_volumes_Å3": {"Y": 16.0, "Co": 14.4, "Ga": 16.3}}, "structure": {"cell": {"a": 9.203, "b": 7.694, "c": 5.293}, "sites": [["Y", "4c", 0, 0.1483, 0.25], ["Co", "8e", 0.2831, 0, 0], ["Ga", "4c", 0, 0.5323, 0.25], ["Ga", "8g", 0.1804, 0.7802, 0.25]], "relaxed_in": "r²SCAN", "starting_structure": "a calculated one from the Open Quantum Materials Database"}, "ground_state": {"method": "r²SCAN", "program": "our DFT code", "energy_above_hull_meV_per_atom": 53, "magnetic_order": "antiferromagnetic"}, "run_times": {"this_property": ["Our DFT code, r²SCAN single point with Bader charges (12 atoms, 490 k-points, spin-polarised): 81 s on 16 vCPUs (AMD EPYC)."]}}